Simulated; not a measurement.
{"formula": "K2Ge(IO3)6", "space_group": "R-3", "property": "relaxed structure and formation energy", "method": {"name": "r²SCAN", "program": "our DFT code", "known_error": "On oxides and halides in our tests, it missed measured formation enthalpies by 0.07 eV per atom and volumes by 1% on average. Its competing phases and elements may have used one too. Put on one zero, their energies agreed within 0.13 meV per atom in nine of ten, but about one magnetic run in fifty ended in another state."}, "notes": ["The values with spin–orbit coupling rest on a further run, with no atom moved. All the others leave it out. In our tests on six compounds, our DFT code and VASP differed by 0.01 eV per atom on average in the coupling's effect on the formation energy.", "The hull is built from a list of measured and predicted phases of these elements, in the same method. Most of those were relaxed by a learned potential and then loosely by DFT, which in a few left the potential's cell as it was.", "A label such as O1 counts that element's sites, in the structure's order.", "The formation energy is relative to bcc K, diamond Ge, solid I₂ and O₂ molecules.", "Our list of phases has no other structure of this formula, so none was compared.", "The gap in r²SCAN is typically 20 to 30% too narrow, by our tests."], "values": {"formation_energy_eV_per_atom": -0.723, "energy_above_hull_meV_per_atom": 0, "cohesive_energy_eV_per_atom": 3.1, "band_gap_eV": 3.66, "gap_is_direct": false, "least_direct_gap_eV": 3.76, "density_g_per_cm3": 4.86, "volume_Å3_per_atom": 15.19, "magnetic_order": "none", "formation_energy_with_spin_orbit_eV_per_atom": -0.709, "band_gap_with_spin_orbit_eV": 3.61, "least_direct_gap_with_spin_orbit_eV": 3.71, "dimensions_of_bonding": 3, "is_polar": false, "nearest_neighbours_Å": {"I–O": 1.81, "Ge–O": 1.9, "K–O": 2.76}, "neighbours": {"K": "9 O (3 at 2.76, 3 at 2.95 and 3 at 2.99 Å)", "Ge": "6 O at 1.90 Å [GeO₆ octahedron, angles 87 to 93°]", "I": "4 O (2 at 1.81, 1 at 1.90 and 1 at 2.46 Å) [IO₃ trigonal pyramid]", "O1": "1 I at 1.81 Å and 1 K at 2.76 Å", "O2": "2 I at 1.81 and 2.46 Å (128° apart) and 1 K at 2.99 Å", "O3": "1 Ge at 1.90 Å, 1 I at 1.90 Å (Ge–O–I 131°) and 1 K at 2.95 Å"}, "shortest_distances_of_other_pairs_Å": {"K–Ge": 3.7}, "lowest_mixture_of_other_formulas": [{"formula": "KI3O8", "space_group": "Pnc2", "share_of_atoms": 0.889, "formation_energy_eV_per_atom": -0.562, "structure_is_by_analogy": true}, {"formula": "GeO2", "space_group": "P4_2/mnm", "share_of_atoms": 0.111, "formation_energy_eV_per_atom": -1.818, "structure_is_from": "the Materials Project"}], "energy_above_that_mixture_meV_per_atom": -21}, "measured": ["Measured at an unlisted temperature: a = 11.164 Å and c = 11.336 Å (Schellhaas et al., Acta Crystallographica B 28, 2834, 1972; COD 2107414). The relaxed volume is 0.6% larger. In the measured cell, the relaxed fractional coordinates put the farthest atom 0.31 Å from its measured place.", "Measured: volume 15.11 Å³/atom (diffraction)."], "structure": {"cell": {"a": 11.167, "c": 11.394}, "sites": [["K", "6c", 0, 0, 0.3244], ["Ge", "3a", 0, 0, 0], ["I", "18f", 0.0208, 0.4104, 0.7742], ["O", "18f", 0.0532, 0.5716, 0.3611], ["O", "18f", 0.0641, 0.5362, 0.1205], ["O", "18f", 0.0794, 0.1556, 0.1013]], "relaxed_in": "r²SCAN", "before_relaxation": {"source": "a measured one from the Crystallography Open Database", "space_group": "R-3", "cell": {"a": 11.164, "c": 11.336}, "sites": [["K", "6c", 0, 0, 0.3279], ["Ge", "3a", 0, 0, 0], ["I", "18f", 0.0214, 0.4115, 0.7734], ["O", "18f", 0.0515, 0.5434, 0.3626], ["O", "18f", 0.0629, 0.538, 0.1188], ["O", "18f", 0.0771, 0.1564, 0.1017]]}}, "notes_on_the_results": {"notes": ["DFT reaches this structure both by itself and after a learned potential has taken the relaxation's first steps. No distortion of lower symmetry was looked for, except any that an order of spins or orbitals brings, so the crystal may be unstable against one.", "Through its 6 O, Ge shares corners with 6 I. Through its 4 O, I shares corners with 1 Ge and 2 I (I–O–I 128°). That count leaves out K.", "The relaxed crystal is itself among the listed phases, one from the Materials Project, and the Materials Project or the COD lists a sample in its space group.", "No moments survive from a start with parallel spins.", "The band gap is indirect, from a point near k = (0.59, −0.3, 0.06) to the zone-boundary point k = (0, 1, 0.5). The least direct gap lies at the zone-boundary point k = (0, 1, 0.5). Here k is in the reciprocal axes of the conventional cell."]}, "run_times": {"relaxation_and_ground_state": ["Our DFT code, r²SCAN single point, 3 runs (27 atoms, 3×3×3 k-mesh): from 11 s to 18 s (spin-polarised) on 4 vCPUs (AMD EPYC), summing to 47 s.", "Our DFT code, r²SCAN single point (27 atoms, 5×5×5 k-mesh): 13 s on 16 vCPUs (AMD EPYC).", "Our DFT code, r²SCAN relaxation, 2 runs (27 atoms, 3×3×3 k-mesh): 7 s (7 steps) and 10 s (9 steps) on 16 vCPUs (AMD EPYC).", "Our DFT code, r²SCAN single point with band energies, 3 runs (27 atoms, 3×3×3 k-mesh): from 4 s (bands at 19 k-points) to 16 s (bands at 52 k-points) on 16 vCPUs (AMD EPYC), summing to 34 s.", "Our DFT code, r²SCAN+SOC single point with band energies (27 atoms, 3×3×3 k-mesh, bands at 11 k-points): 31 s on 16 vCPUs (AMD EPYC).", "Together these used 28 vCPU-minutes."]}}